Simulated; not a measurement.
{"formula": "Cs5U2S4ICl8", "space_group": "Immm", "property": "vacancy", "of": {"defect": "I vacancy", "charge": 0}, "method": {"name": "r²SCAN+rVV10 supercell, relaxed in a fixed cell", "program": "dft", "known_error": "In 25 pure metals the vacancy's energy was 0.3 eV from the measured one on average and up to 1.1 eV off, and five vacancies other than O's in compounds with a gap were 0.2 to 1.1 eV too low; no alloy or metallic compound was checked, and of magnetic compounds only two oxides, whose O vacancies were 0.3 and 0.9 eV too high."}, "notes": ["It is in an antiferromagnetic supercell of 80 atoms that repeats every 10.8 Å.", "In the compound the chemical potential of I is at most its element's, and wherever it is lower, the vacancy costs less by as much.", "This functional tends to spread electrons that may really be localised, with a distortion and a deep level, and no starting structure was made to localise a single one.", "Only the neutral defect was calculated, though in a crystal with a gap a charged one may cost less.", "The values leave out spin–orbit coupling.", "The remaining notes are on the crystal's structure and ground state.", "A partly filled 5f shell has several states in r²SCAN, and a calculation can end in one that is up to 0.1 eV per atom above the lowest, with another gap and another ranking of the magnetic orders.", "The ground state's moments on uranium are the spins alone, without the orbital moments that spin–orbit coupling brings. The real moments on uranium, and their order, may be quite different, or they may vanish.", "r²SCAN puts the filled 5f levels of uranium too high and the empty ones too low, so the real gap may be much wider than r²SCAN's, as it was by 1.5 to 2 eV in our tests of three dioxides.", "The ground state leaves out spin–orbit coupling, which may narrow its gap.", "r²SCAN+rVV10 can choose the wrong magnetic order, or give one to a crystal that really has none."], "caution": "Some of these results are doubtful; see the notes after them.", "structure": {"cell": {"a": 7.429, "b": 10.465, "c": 17.278}, "sites": [["Cs", "2a", 0, 0, 0], ["Cs", "8l", 0, 0.2624, 0.3366], ["U", "4j", 0.5, 0, 0.3914], ["S", "8n", 0.2445, 0.4014, 0], ["I", "2b", 0, 0.5, 0.5], ["Cl", "8l", 0, 0.241, 0.1384], ["Cl", "8m", 0.2551, 0, 0.2782]], "relaxed_in": "r²SCAN+rVV10", "starting_structure": "a calculated one from the Materials Project"}, "values": {"formation_energy_with_its_atom_put_in_its_element_eV": 2.36, "the_same_with_no_atom_moved_eV": 2.45, "element_as": "solid I₂ (space group Cmce)", "change_of_net_moment_muB": null}, "ground_state": {"method": "r²SCAN+rVV10", "program": "dft", "energy_above_hull_meV_per_atom": 0, "magnetic_order": "antiferromagnetic"}, "notes_on_the_results": {"notes": ["Relaxing moves the nearest atoms: 6 Cs by 0.08 Å outwards on average.", "It has a net moment of 0.16 μB. This cell's electrons don't divide between the spins in whole numbers, as a lone defect's would, so its moment is unsure. The crystal's gap in r²SCAN+rVV10 is 0.93 eV, and the vacancy leaves 1.0 electrons in the conduction band or near it. Further filled levels lie up to about 0.2 eV above the valence band. Electrons or holes crowd the band of so small a cell, and an estimate of that, 0.03 eV, has been taken off the energy. Even so, the vacancy's energy can lie 0.5 eV from a lone one's.", "A learned potential (PET-OMat) gave DFT its first guess, and found no other low minimum by pushing the atoms around this vacancy.", "The supercell may have ended in another state of the 5f electrons than the perfect crystal, which would shift this energy."]}, "run_times": {"this_property": ["The learned potential PET-OMat, relaxations of a supercell with a vacancy (79 atoms, 1 defect position): 46 s on 16 vCPUs (AMD EPYC).", "r²SCAN+rVV10 relaxation in a fixed cell, 2 runs (6 k-points, spin-polarised, 5 steps): 3.1 min (79 atoms) and 3.2 min (80 atoms) on 16 vCPUs (AMD EPYC).", "r²SCAN+rVV10 single point, 4 runs (spin-polarised): from 93 s (80 atoms, 6 k-points) to 11 min (79 atoms, 24 k-points) on 16 vCPUs (AMD EPYC), summing to 17 min.", "Together these used 6.4 vCPU-hours.", "Its runs, timed or not, include those on the perfect crystal, but not any shared ones behind its element's energy."]}}